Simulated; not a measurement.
{"formula": "Ag2CoF5", "space_group": "Pbam", "property": "relaxed structure and formation energy", "method": {"name": "r²SCAN+U+rVV10 (U = 2.3 eV on Co)", "program": "dft", "known_error": "On oxides and halides with a U in our tests, it missed measured formation enthalpies by 0.03 eV per atom and volumes by 2% on average; but in 131 F-rich crystals, r²SCAN+rVV10, mostly without a U, made every volume smaller than the measured one, by 6% on average. Its competing phases and elements may have used any of our builds. Put on one zero, their energies agreed within 0.13 meV per atom in nine of ten, but about one magnetic run in fifty ended in another state."}, "notes": ["The hull is built from a list of measured and predicted phases of these elements, in the same method. Most of those were relaxed by a learned potential and then loosely by DFT, which in a few left the potential's cell as it was.", "The energies of the metals with a U, and of O₂, F₂ and Cl₂, each have a shift that is fitted to measured formation enthalpies.", "In our tests on fluorides of Cr and Co, the method favoured the metal's higher valence by about 0.2 eV per metal atom, which bears on the energy above the hull.", "The states at the Fermi level are averaged over about 0.1 eV.", "A label such as F1 counts that element's sites, in the structure's order.", "The formation energy is relative to fcc Ag, Co's fitted energy and F₂'s fitted energy.", "Our list of phases has no other structure of this formula, so none was compared.", "r²SCAN+U+rVV10 can choose the wrong magnetic order, or give one to a crystal that really has none."], "caution": "Some of these results are doubtful; see the notes after them.", "structure": {"cell": {"a": 6.363, "b": 9.529, "c": 3.18}, "sites": [["Ag", "4g", 0.0279, 0.3287, 0], ["Co", "2b", 0, 0, 0.5], ["F", "2d", 0, 0.5, 0.5], ["F", "4g", 0.1586, 0.0787, 0], ["F", "4h", 0.151, 0.8177, 0.5]], "relaxed_in": "r²SCAN+U+rVV10 (U = 2.3 eV on Co)", "before_relaxation": {"source": "a calculated one from the Alexandria database", "space_group": "Pbam", "cell": {"a": 6.856, "b": 9.795, "c": 3.197}, "sites": [["Ag", "4g", 0.0168, 0.3268, 0], ["Co", "2b", 0, 0, 0.5], ["F", "2d", 0, 0.5, 0.5], ["F", "4g", 0.1492, 0.0771, 0], ["F", "4h", 0.144, 0.8302, 0.5]]}}, "values": {"formation_energy_eV_per_atom": -1.654, "energy_above_hull_meV_per_atom": 21, "band_gap_eV": 0.0, "states_at_fermi_level_per_eV_per_atom": 0.58, "unenhanced_sommerfeld_coefficient_mJ_per_K2_per_mol_of_atoms": 1.36, "density_g_per_cm3": 6.37, "volume_Å3_per_atom": 12.05, "magnetic_order": "ferromagnetic", "kind_of_order_is_decided_in_this_method": true, "net_moment_μB_per_formula_unit": 4.0, "dimensions_of_bonding": 3, "is_polar": false, "nearest_neighbours_Å": {"Co–F": 1.99, "Ag–F": 2.29}, "neighbours": {"Ag": "8 F at 2.29 to 2.59 Å [1 more F at 3.11 Å]", "Co": "6 F (2 at 1.99 and 4 at 2.03 Å) [CoF₆ octahedron, angles 77 to 103°]", "F1": "4 Ag at 2.29 Å", "F2": "2 Co at 2.03 Å (103° apart) and 2 Ag at 2.51 and 2.52 Å", "F3": "1 Co at 1.99 Å and 4 Ag (2 at 2.40 and 2 at 2.59 Å)"}, "shortest_distances_of_other_pairs_Å": {"Ag–Ag": 3.18, "Co–Co": 3.18, "Ag–Co": 3.52}, "lowest_mixture_of_other_formulas": [{"formula": "Ag2Co2F7", "space_group": "Fd-3m", "share_of_atoms": 0.458, "formation_energy_eV_per_atom": -1.858, "structure_is_by_analogy": true}, {"formula": "Ag3F4", "space_group": "I-42d", "share_of_atoms": 0.292, "formation_energy_eV_per_atom": -1.242, "structure_is_by_analogy": true}, {"formula": "AgCoF4", "space_group": "P2_1/c", "share_of_atoms": 0.25, "formation_energy_eV_per_atom": -1.842, "structure_is_by_analogy": true}], "energy_above_that_mixture_meV_per_atom": 21}, "notes_on_the_results": {"notes": ["DFT reaches this structure both by itself and after a learned potential has taken the relaxation's first steps. No distortion of lower symmetry was looked for, except any that an order of spins or orbitals brings, so the crystal may be unstable against one.", "Through its 8 F, Ag shares faces with 4 Ag, edges with 1 Ag and 2 Co, and corners with 6 Ag and 4 Co. Through its 6 F, Co shares edges with 4 Ag and 2 Co, and corners with 8 Ag.", "Occupations of the d shells' natural orbitals, out of 1 for each spin, with U = 2.3 eV on Co: Co, majority 1.00 × 5 and minority 0.99, 0.79, 0.13, 0.11, 0.04.", "The electrons with a U may settle in several states, and this is the lowest that a search found in this cell.", "The crystal comes out as a metal with its U, which suits insulators: a U favours moments, and an order of charges or orbitals that would open a gap can be missed."]}, "run_times": {"relaxation_and_ground_state": ["The learned potential PET-OMat, first guess at the structure, which DFT may not use (16 atoms): 10 s on 4 vCPUs (AMD EPYC).", "r²SCAN+U+rVV10 single point, 8 runs (16 atoms): from 11 s (24 k-points, spin-polarised, light settings) to 46 s (48 k-points, spin-polarised) on 4 vCPUs (AMD EPYC), summing to 4.1 min.", "r²SCAN+U+rVV10 single point, 34 runs (spin-polarised, light settings): from 12 s (16 atoms, 144 k-points) to 91 s (32 atoms, 81 k-points) on 16 vCPUs (AMD EPYC), summing to 19 min.", "r²SCAN+U+rVV10 search for the lowest filling of the orbitals, 3 runs (16 atoms, spin-polarised, light settings): from 47 s (20 k-points) to 12 min (12 k-points) on 4 vCPUs (AMD EPYC), summing to 24 min.", "r²SCAN+U+rVV10 relaxation, 11 runs: from 8 s (16 atoms, 84 k-points, 2 steps) to 3.7 min (32 atoms, 240 k-points, spin-polarised, 6 steps) on 16 vCPUs (AMD EPYC), summing to 12 min.", "r²SCAN+U+rVV10 single point with band energies, 3 runs (16 atoms, 480 k-points, spin-polarised): from 27 s (bands at 14 k-points) to 45 s (bands at 222 k-points) on 16 vCPUs (AMD EPYC), summing to 1.7 min.", "Together these used 11 vCPU-hours."]}}